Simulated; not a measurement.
{"formula": "MgZnSeS", "space_group": "R3m", "property": "Raman spectrum", "method": {"name": "harmonic modes at Γ, from force constants, Born charges and Raman tensors by perturbation theory in r²SCAN, with Placzek's formula for a powder's areas at 532 nm and 300 K, off resonance", "program": "The DFT code, with our own scripts for the modes, their symmetries and their areas", "known_error": "In our tests on 40 insulators, half of 110 measured Raman lines were met within 1.4%, and nine in ten within 7%; the line of largest area was the one that is measured strongest in 8 of 10 crystals (whose spectra we took from memory), and no efficiency was set against a measured one."}, "notes": ["Strongest means of largest area. Widths aren't calculated, and a narrow line may stand taller.", "Only a few kinds of bond are examined in naming a mode's motion, so it may also stretch others.", "The remaining notes are on the crystal's structure and ground state.", "The gap in r²SCAN is typically 20 to 30% too narrow, by our tests."], "caution": "Some of these results are doubtful; see the notes after them.", "values": {"lines_allowed_by_symmetry": 6, "strongest_line_cm-1": 73, "strongest_line_percent_of_area": 80, "strongest_line_efficiency_1e-9_per_cm_per_sr": 73, "total_efficiency_1e-9_per_cm_per_sr": 90, "lines": [{"frequency_cm-1": 73, "symmetry": "E", "area_percent_of_strongest": 100, "kinetic_energy_and_motion": "S 39%, Mg 33%, Zn 15%"}, {"frequency_cm-1": 188, "symmetry": "A1", "area_percent_of_strongest": 6, "kinetic_energy_and_motion": "Zn 50%, Se 47%"}, {"frequency_cm-1": 197, "symmetry": "E", "area_percent_of_strongest": 6, "kinetic_energy_and_motion": "Zn 52%, Se 48%"}, {"frequency_cm-1": 280, "symmetry": "A1", "area_percent_of_strongest": 3, "kinetic_energy_and_motion": "Mg 39%, S 33%, Zn 15%"}, {"frequency_cm-1": 300, "symmetry": "A1", "area_percent_of_strongest": 4, "kinetic_energy_and_motion": "S 49%, Mg 48%"}, {"frequency_cm-1": 346, "symmetry": "E", "area_percent_of_strongest": 5, "kinetic_energy_and_motion": "Mg 55%, S 45%; stretches Mg–S"}], "optical_modes_by_where_symmetry_allows_them": {"Raman and infrared": "3A1 + 3E"}, "mean_electronic_permittivity": 4.94}, "structure": {"cell": {"a": 4.011, "c": 19.619}, "sites": [["Mg", "3a", 0, 0, 0], ["Zn", "3a", 0, 0, 0.4923], ["Se", "3a", 0, 0, 0.8683], ["S", "3a", 0, 0, 0.3731]], "relaxed_in": "r²SCAN", "starting_structure": "a calculated one from the Alexandria database"}, "ground_state": {"method": "r²SCAN", "program": "dft", "energy_above_hull_meV_per_atom": 26, "magnetic_order": "none"}, "notes_on_the_results": {"notes": ["With a least direct gap of only 2.53 eV in r²SCAN, the Raman strengths are rough, and in our test a gap of 1.2 eV gave ZnO the wrong strongest line. They grow fast as a gap narrows, so any error in the gap shows in them, and a laser of 2.33 eV that is near the real gap, or above it, gives other strengths, by resonance.", "Polar modes are given at their transverse frequencies, with only the Raman area that is scattered within about 15 cm⁻¹ of those. Their longitudinal and oblique waves scatter at other frequencies, up to 387 cm⁻¹, and are left out of the lines, the total and the shares.", "A separate calculation of its harmonic spectrum, by frozen waves, found no imaginary mode at its own wavevectors."]}, "run_times": {"this_property": ["r²SCAN DFPT Γ-point phonons, permittivity and Born charges with their ground state (4 atoms, 196 k-points, further k-points of its own for the field's response): 27 s on 4 vCPUs (AMD EPYC).", "r²SCAN DFPT Raman tensors and χ⁽²⁾ with their ground state (4 atoms, 6×6×6 k-mesh, 12×12×12 k-mesh for the density and further k-points of its own for the field's response): 78 s on 16 vCPUs (AMD EPYC).", "Together these used 23 vCPU-minutes."]}}